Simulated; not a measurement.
{"formula": "Li3CoMn2O6", "space_group": "C2", "property": "a calculation that gave no result", "of": {"calculation": "magnetocrystalline anisotropy", "settings": {"functional": "r2SCAN", "self-consistent": false}}, "method": {"name": "magnetocrystalline anisotropy, for the crystal as relaxed in r²SCAN+U (U = 2.3 eV on Co and 1.7 eV on Mn)", "program": "dft"}, "notes": ["The remaining notes are on the crystal's structure and ground state.", "In our tests on oxides, the gap in r²SCAN with a U missed measured ones by 0.5 eV on average, and was about as often too wide as too narrow.", "r²SCAN+U can choose the wrong magnetic order, or give one to a crystal that really has none."], "structure": {"cell": {"a": 5.184, "b": 8.634, "c": 5.141, "beta": 111.93}, "sites": [["Li", "2a", 0, 0, 0], ["Li", "2a", 0, 0.3307, 0], ["Li", "2a", 0, 0.6684, 0], ["Co", "2b", 0, 0.4992, 0.5], ["Mn", "2b", 0, 0.1708, 0.5], ["Mn", "2b", 0, 0.8381, 0.5], ["O", "4c", 0.2213, 0.005, 0.7291], ["O", "4c", 0.2327, 0.3215, 0.7418], ["O", "4c", 0.2407, 0.1767, 0.2881]], "relaxed_in": "r²SCAN+U (U = 2.3 eV on Co and 1.7 eV on Mn)", "starting_structure": "a calculated one from the Materials Project"}, "ground_state": {"method": "r²SCAN+U", "program": "dft", "energy_above_hull_meV_per_atom": 26, "magnetic_order": "antiferromagnetic"}, "notes_on_the_results": {"notes": ["The anisotropy is not settled, since the spins' response to spin–orbit coupling comes out unstable. An unstable response may be the method's fault, or the calculated collinear order may be no minimum."]}, "run_times": {"this_calculation": ["r²SCAN single point with force-theorem magnetic anisotropy, stopped by an error, 3 runs (24 atoms, 48 k-points, spin-polarised): 86 s to 1.7 min each on 16 vCPUs (Intel Xeon), summing to 4.6 min."]}}